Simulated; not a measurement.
{"formula": "GdHBrF", "space_group": "R-3m", "property": "Mössbauer parameters", "of": {"nucleus": "155Gd"}, "method": {"name": "r²SCAN+rVV10", "program": "dft", "known_error": "In our tests its isomer shifts missed 17 measured ones by 0.02 mm/s on average, of a range of 0.7."}, "notes": ["The parameters are for atoms at rest. Velocities are for the γ ray of 86.5 keV. The coupling is eQVzz, for the ground level's tabulated quadrupole moment Q of +1270 mb (Stone, IAEA, INDC(NDS)-0833, 2021).", "The isomer shift is against a source in SmPd₃, from the density at the nucleus by a straight line that is fitted to the measured shifts of 17 sites. Thirteen of those sites are in closely related silicides, and none is in an oxide. In our tests on three metals, Vzz was 0.4 to 1.6 times the measured one.", "Spin–orbit coupling is left out, which can move the gradients at and beside Gd. In our tests it moved some heavy elements' by next to nothing, and Bi's in Bi₂Se₃ by over half.", "The gradients are those of the magnetic state, whose order, uneven filling of the orbitals or slight distortion can give a site a gradient or an asymmetry that the structure's symmetry forbids.", "The remaining notes are on the crystal's structure and ground state.", "The gap of a halide in r²SCAN+rVV10 is typically 25 to 35% too narrow, by our tests.", "r²SCAN+rVV10 can choose the wrong magnetic order, or give one to a crystal that really has none."], "values": {"sites": {"Gd": {"isomer_shift_mm_per_s": 0.61, "quadrupole_coupling_mm_per_s": 2.7, "Vzz_1e21_V_per_m2": 6.13, "asymmetry": 0.0, "Vzz_axis": "along c (towards a neighbouring F)"}}}, "structure": {"cell": {"a": 3.838, "c": 31.765}, "sites": [["Gd", "6c", 0, 0, 0.1119], ["H", "6c", 0, 0, 0.4469], ["Br", "6c", 0, 0, 0.2834], ["F", "6c", 0, 0, 0.1865]], "relaxed_in": "r²SCAN+rVV10", "starting_structure": "a calculated one, made by putting other elements into a structure from the Materials Project or the Crystallography Open Database and relaxing it with the learned potential PET-OMat"}, "ground_state": {"method": "r²SCAN+rVV10", "program": "dft", "energy_above_hull_meV_per_atom": 38, "magnetic_order": "antiferromagnetic"}, "notes_on_the_results": {"notes": ["No hyperfine field is given, since in our tests at Eu and Gd its contact part was 3 to 8 times the whole measured field."]}, "run_times": {"this_property": ["r²SCAN+rVV10 single point with electric field gradients (32 atoms, 128 k-points, spin-polarised): 51 s on 16 vCPUs (AMD EPYC)."]}}